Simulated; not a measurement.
{"formula": "CaPb3S4", "space_group": "Cmmm", "property": "effective masses", "method": {"name": "r²SCAN+rVV10 without spin–orbit coupling or phonons, as the bare bands' conductivity masses, averaged over each edge's carriers at 300 K", "program": "The DFT code and BoltzTraP2 26.3.1", "known_error": "In our tests on two lead chalcogenides, of whose gaps spin–orbit coupling takes much, masses without it were about four times the measured ones or more."}, "notes": ["A carrier's mass is the harmonic mean over directions.", "The distance to the next band is the least at one k-point, among the states within 0.1 eV of the edge.", "Coordinates of k are in the reciprocal axes of the conventional cell.", "The remaining notes are on the crystal's structure and ground state.", "The ground state's two gaps alone don't show whether spin–orbit coupling has inverted the bands.", "Without spin–orbit coupling, the gap in r²SCAN+rVV10 of a compound of Pb, Bi or Po can be far wider than the real one, as it is in PbTe and Bi₂Te₃.", "With spin–orbit coupling a gap in r²SCAN+rVV10 is usually too narrow, unless the bands are inverted, so it needn't be nearer the real one than the gap without."], "caution": "Some of these results are doubtful; see the notes after them.", "structure": {"cell": {"a": 8.346, "b": 11.77, "c": 4.151}, "sites": [["Ca", "2a", 0, 0, 0], ["Pb", "2b", 0.5, 0, 0], ["Pb", "4f", 0.25, 0.25, 0.5], ["S", "4h", 0.2391, 0, 0.5], ["S", "4i", 0, 0.2441, 0]], "relaxed_in": "r²SCAN+rVV10", "starting_structure": "a calculated one from the Alexandria database"}, "values": {"electron_mass_mₑ": 0.2, "electron_masses_by_direction_mₑ": {"along a": 0.15, "along c": 0.16, "along b": 0.6}, "electron_density_of_states_mass_mₑ": 0.26, "effective_density_of_conduction_states_at_300_K_per_cm3": 3.3e+18, "conduction_bottom_at": "zone-boundary point k = (0, 1, 0.5)", "distance_to_the_next_conduction_band_eV": 0.23, "hole_mass_mₑ": 0.16, "hole_masses_by_direction_mₑ": {"along c": 0.13, "along b": 0.18, "along a": 0.19}, "hole_density_of_states_mass_mₑ": 0.16, "effective_density_of_valence_states_at_300_K_per_cm3": 1.6e+18, "valence_top_at": "Γ", "distance_to_the_next_valence_band_eV": 1.72}, "ground_state": {"method": "r²SCAN+rVV10", "program": "dft", "energy_above_hull_meV_per_atom": 15, "magnetic_order": "none"}, "notes_on_the_results": {"notes": ["Spin–orbit coupling, which is left out, takes much of HSE06's gap, so the real masses may be far from these, and even several times lighter.", "Spin–orbit coupling may invert these bands, which would make these masses false."]}, "run_times": {"this_property": ["r²SCAN+rVV10 single point with band energies (8 atoms, 120 k-points, bands at 54 k-points): 17 s on 4 vCPUs (Intel Xeon).", "r²SCAN+rVV10 single point with band energies, 5 runs (8 atoms, 120 k-points): from 4 s (bands at 202 k-points) to 15 s (bands at 320 k-points) on 16 vCPUs, summing to 52 s.", "BoltzTraP2, band interpolation and Boltzmann transport (8 atoms, 3 bands, 600 irreducible k-points): 16 s on 4 vCPUs (AMD EPYC).", "Together these used 16 vCPU-minutes."]}}